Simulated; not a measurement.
{"formula": "BaCaMg2Ag4", "space_group": "R-3m", "property": "Bader charges", "method": {"name": "r²SCAN, with Bader's analysis of the density", "program": "our DFT code", "known_error": "In our tests on over 100 crystals, our DFT code's and VASP's mean charges of an element differed by 0.01 e in the median, and by about 0.3 e at most, in perchlorates, where our DFT code's match a calculation with all the electrons."}, "notes": ["A Bader charge is not an oxidation state: in a salt it's usually smaller, and in an alloy it also counts how the atoms share the space.", "Our own script averages the atoms' charges, and gives any maximum of the density on a bond between two like atoms of a non-metal or metalloid to those atoms.", "Electrons between the atoms, as in an electride, count as an atom's unless the density has a maximum there."], "values": {"mean_charges_e": {"Ba": 1.2, "Ca": 1.38, "Mg": 1.36, "Ag": -1.33}, "mean_basin_volumes_Å3": {"Ba": 31.8, "Ca": 15.7, "Mg": 9.8, "Ag": 35.1}}, "structure": {"cell": {"a": 4.776, "c": 31.531}, "sites": [["Ba", "3a", 0, 0, 0], ["Ca", "3b", 0, 0, 0.5], ["Mg", "6c", 0, 0, 0.2406], ["Ag", "6c", 0, 0, 0.1079], ["Ag", "6c", 0, 0, 0.4058]], "relaxed_in": "r²SCAN", "starting_structure": "a calculated one from the Alexandria database"}, "ground_state": {"method": "r²SCAN", "program": "our DFT code", "energy_above_hull_meV_per_atom": 36, "magnetic_order": "none"}, "run_times": {"this_property": ["Our DFT code, r²SCAN single point with Bader charges (8 atoms, 512 k-points): 25 s on 4 vCPUs (AMD EPYC)."]}}